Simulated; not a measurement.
{"formula": "BaCuGe", "space_group": "P2_13", "property": "electric field gradients and quadrupole couplings", "method": {"name": "r²SCAN", "program": "dft", "known_error": "In our tests on 74 crystals, 83 quadrupole couplings of various elements lay typically 10% from the measured ones, and within 25% four times in five, though small ones can be far off."}, "notes": ["The gradients are for atoms at rest. Vzz is the tensor's principal value of largest size. A coupling is the size of eQVzz/h, for the isotope's tabulated quadrupole moment Q (Stone, IAEA, INDC(NDS)-0833, 2021)."], "caution": "Some of these results are doubtful; see the notes after them.", "values": {"sites": {"Ba": {"Vzz_1e21_V_per_m2": -4.47, "asymmetry": 0.0, "isotope": "137Ba", "quadrupole_coupling_size_MHz": 25.5, "highest_NQR_line_MHz": 12.8}, "Cu": {"Vzz_1e21_V_per_m2": 5.81, "asymmetry": 0.0, "Vzz_axis": "along ⟨111⟩", "isotope": "63Cu", "quadrupole_coupling_size_MHz": 30.9, "highest_NQR_line_MHz": 15.5}, "Ge": {"Vzz_1e21_V_per_m2": 1.67, "asymmetry": 0.0, "isotope": "73Ge", "quadrupole_coupling_size_MHz": 7.9, "highest_NQR_line_MHz": 1.32}}}, "structure": {"cell": {"a": 6.71}, "sites": [["Ba", "4a", 0.1228, 0.1228, 0.1228], ["Cu", "4a", 0.3995, 0.3995, 0.3995], ["Ge", "4a", 0.8377, 0.8377, 0.8377]], "relaxed_in": "r²SCAN", "starting_structure": "a calculated one from the Alexandria database"}, "ground_state": {"method": "r²SCAN", "program": "dft", "energy_above_hull_meV_per_atom": 41, "magnetic_order": "none"}, "notes_on_the_results": {"notes": ["Among the atoms of Cu, Vzz lies along 4 different directions.", "By Löwdin's projections, Cu's d orbitals hold 9.70 electrons, and dxy + dx²−y² − (dxz + dyz)/2 − dz² is −0.09, with z along the axis of Vzz. These counts move charge from anions to cations, so they compare only between sites with like neighbours, and to about 0.03 electron. A positive imbalance makes Vzz more positive, but uneven p orbitals, which aren't counted, often outweigh it.", "At Ba and Ge, a coarser mesh of k-points may change the gradient by up to a quarter, or by 0.04 × 10²¹ V/m² where it is small."]}, "run_times": {"this_property": ["r²SCAN single point with electric field gradients (12 atoms, 686 k-points): 26 s on 16 vCPUs (Intel Xeon).", "r²SCAN single point with electric field gradients (12 atoms, 432 k-points): 63 s on 4 vCPUs (Intel Xeon).", "r²SCAN single point (12 atoms, 432 k-points): 92 s on 4 vCPUs (Intel Xeon).", "Together these used 17 vCPU-minutes."]}}